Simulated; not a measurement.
{"formula": "NiGa2O4", "space_group": "Imma", "property": "Raman spectrum", "method": {"name": "harmonic modes at Γ, from force constants by displacements in r²SCAN+U, and Raman tensors by perturbation theory in PBEsol, with Placzek's formula for a powder's areas at 532 nm and 300 K, off resonance", "program": "The DFT code, with our own scripts for the modes, their symmetries and their areas", "known_error": "In our tests on 11 magnets with a gap, ten of them with a U, half of 62 measured Raman lines were met within 1.2%, and nine in ten within 3.8%."}, "notes": ["Strongest means of largest area. Widths aren't calculated, and a narrow line may stand taller.", "At third order the DFT code takes a magnet only in a GGA without a U, whose gap is usually far too narrow, and the response may then be several times too large. So the lines' areas, the permittivity and any longitudinal frequency are unsettled, and nothing that rests on them counts as a value.", "Only a few kinds of bond are examined in naming a mode's motion, so it may also stretch others.", "Scattering by magnons is left out.", "The remaining notes are on the crystal's structure and ground state.", "In our tests on oxides of divalent Mn or Ni, the gap in r²SCAN with a U was mostly too narrow, by up to 1.8 eV.", "r²SCAN+U can choose the wrong magnetic order, or give one to a crystal that really has none."], "caution": "Some of these results are doubtful; see the notes after them.", "values": {"lines_allowed_by_symmetry": 15, "strongest_line_cm-1": null, "strongest_line_percent_of_area": null, "strongest_line_efficiency_1e-9_per_cm_per_sr": null, "total_efficiency_1e-9_per_cm_per_sr": null, "lines": [{"frequency_cm-1": 205, "symmetry": "B3g", "area_percent_of_strongest": null, "kinetic_energy_and_motion": "Ga 84%, O 16%"}, {"frequency_cm-1": 210, "symmetry": "B2g", "area_percent_of_strongest": null, "kinetic_energy_and_motion": "Ga 85%"}, {"frequency_cm-1": 211, "symmetry": "Ag", "area_percent_of_strongest": null, "kinetic_energy_and_motion": "Ga 85%, O 15%"}, {"frequency_cm-1": 336, "symmetry": "B1g", "area_percent_of_strongest": null, "kinetic_energy_and_motion": "O 100%; stretches Ga–O"}, {"frequency_cm-1": 346, "symmetry": "B2g", "area_percent_of_strongest": null, "kinetic_energy_and_motion": "O 100%"}, {"frequency_cm-1": 350, "symmetry": "B1g", "area_percent_of_strongest": null, "kinetic_energy_and_motion": "O 100%"}, {"frequency_cm-1": 351, "symmetry": "B3g", "area_percent_of_strongest": null, "kinetic_energy_and_motion": "O 100%; stretches Ga–O"}, {"frequency_cm-1": 364, "symmetry": "Ag", "area_percent_of_strongest": null, "kinetic_energy_and_motion": "O 100%"}, {"frequency_cm-1": 470, "symmetry": "B2g", "area_percent_of_strongest": null, "kinetic_energy_and_motion": "O 88%; stretches Ga–O"}, {"frequency_cm-1": 501, "symmetry": "Ag", "area_percent_of_strongest": null, "kinetic_energy_and_motion": "O 89%; stretches Ga–O"}, {"frequency_cm-1": 508, "symmetry": "B3g", "area_percent_of_strongest": null, "kinetic_energy_and_motion": "O 89%; stretches Ga–O"}, {"frequency_cm-1": 582, "symmetry": "B2g", "area_percent_of_strongest": null, "kinetic_energy_and_motion": "O 97%; stretches Ga–O"}, {"frequency_cm-1": 606, "symmetry": "Ag", "area_percent_of_strongest": null, "kinetic_energy_and_motion": "O 96%; stretches Ga–O"}, {"frequency_cm-1": 636, "symmetry": "B3g", "area_percent_of_strongest": null, "kinetic_energy_and_motion": "O 95%; stretches Ga–O"}, {"frequency_cm-1": 727, "symmetry": "Ag", "area_percent_of_strongest": null, "kinetic_energy_and_motion": "O 100%; stretches Ga–O"}], "optical_modes_by_where_symmetry_allows_them": {"Raman": "5Ag + 2B1g + 4B2g + 4B3g", "infrared": "8B1u + 6B2u + 6B3u", "neither Raman nor infrared": "4Au"}, "mean_electronic_permittivity_in_PBEsol": null}, "structure": {"cell": {"a": 5.79, "b": 5.909, "c": 8.256}, "sites": [["Ni", "4c", 0.25, 0.25, 0.25], ["Ga", "4a", 0, 0, 0], ["Ga", "4e", 0, 0.25, 0.6328], ["O", "8h", 0, 0.0066, 0.2369], ["O", "8i", 0.2352, 0.25, 0.0005]], "relaxed_in": "r²SCAN+U (U = 2.4 eV on Ni)", "starting_structure": "a calculated one from the Materials Project"}, "ground_state": {"method": "r²SCAN+U", "program": "dft", "energy_above_hull_meV_per_atom": 6, "magnetic_order": "antiferromagnetic"}, "notes_on_the_results": {"notes": ["By the unsettled areas, the line of largest area, at 727 cm⁻¹ and of symmetry Ag, has an efficiency of 696 × 10⁻⁹ per cm and steradian, and 41% of the area of all the lines. Together, they have 1683 × 10⁻⁹ per cm and steradian.", "In the vibration at 727 cm⁻¹, with the largest move of an atom taken as 0.1 Å, the first-order changes of length include −0.06 to +0.10 Å for Ga–O (1.86 to 2.01 Å long, and changing most at 1.86) and −0.05 Å for Ni–O (2.04 to 2.06 Å long).", "For the three strongest lines by the unsettled areas, the sites with at least 15% of the kinetic energy are: O1 (53%) and O2 (47%) in the Ag line at 727 cm⁻¹; O1 (52%) and O2 (44%) in the Ag line at 606 cm⁻¹; O2 (47%) and O1 (42%) in the Ag line at 501 cm⁻¹. An element's sites are numbered in the structure's order.", "The Raman tensors hadn't quite settled with the k-points and the real-space grids. The DFT code bounds their error by 16% of the largest entry, and a strength goes as their square.", "With a least direct gap of only 0.60 eV in PBEsol, the Raman strengths are rough, and in our test a gap of 1.2 eV gave ZnO the wrong strongest line. They grow fast as a gap narrows, so any error in the gap shows in them, and a laser of 2.33 eV that is near the real gap, or above it, gives other strengths, by resonance.", "A separate calculation of its harmonic spectrum, by frozen waves, found no imaginary mode at its own wavevectors.", "The remaining notes are on the crystal's structure and ground state.", "The crystal lies 6 meV per atom above another structure of this formula, one from OQMD in space group P4_122."]}, "run_times": {"this_property": ["r²SCAN+U finite-difference Γ-point phonons with their ground state (28 atoms, 72 k-points, spin-polarised): 26 min on 16 vCPUs (AMD EPYC).", "PBEsol single point (28 atoms, 36 k-points, spin-polarised): 21 s on 4 vCPUs (Intel Xeon).", "PBEsol single point (28 atoms, 150 k-points, spin-polarised): 10 s on 16 vCPUs (AMD EPYC).", "PBEsol DFPT Raman tensors and χ⁽²⁾ with their ground state (28 atoms, 48 k-points, 384-point k-mesh for the field's response in a reduced basis, spin-polarised): 39 min on 32 vCPUs (AMD EPYC).", "PBEsol single point with band energies, 2 runs (28 atoms, 150 k-points, spin-polarised): 8 s (bands at 4 k-points) and 74 s (bands at 107 k-points) on 16 vCPUs.", "Together these used 28 vCPU-hours."]}}